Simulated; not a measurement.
{"material": "amorphous In₅₁Ge₂₆Si₂₃ oxide", "nominal_atomic_percent": {"Ge": 9.47, "In": 18.58, "O": 63.57, "Si": 8.38}, "how_its_cells_were_made": "The learned potential PET-MAD-S 1.6 cooled 6 melts of about 97 atoms (starting temperature 3400 to 4300 K) at 76 to 94 K/ps, with its pressure corrected to DFT's, to 45% of their starting temperature, and then to 300 K in a few ps. VASP, in r²SCAN+rVV10 without spin, then relaxed each glass's atoms and volume at 0 K. Springs kept the hot anions from pairing. So fast a quench leaves more disorder than a real glass has, and the composition may really crystallise or unmix.", "cell": "Number 4 of 6. One cell's values scatter about the glass's.", "atoms_in_the_cell": {"Ge": 9, "In": 18, "O": 61, "Si": 8}, "structure": {"method": "A learned potential's quench, last relaxed in r²SCAN+rVV10 by our DFT code.", "cubic_cell_side_angstrom": 10.921, "positions_angstrom": {"Ge": [[3.42, 5.59, 8.94], [2.68, 10.61, 5.03], [1.89, 2.04, 3.12], [5.9, 8.29, 2.63], [9.92, 1.66, 4.03], [8.09, 4.1, 1.19], [6.93, 9.74, 0.12], [5.64, 4.25, 7.2], [4.62, 6.57, 4.87]], "In": [[2.55, 3.14, 0.11], [4.85, 2.11, 5.17], [10.05, 8.36, 10.35], [9.69, 0.65, 1.08], [1.68, 6.1, 1.26], [3.89, 8.76, 7.21], [8.33, 5.42, 9.07], [10.9, 5.17, 5.02], [0.79, 3.21, 8.02], [0.89, 10.67, 8.9], [0.74, 6.85, 7.78], [6.67, 1.38, 2.43], [8.74, 7.26, 6.58], [3.08, 8.49, 10.2], [3.68, 1.12, 8.12], [8.33, 3.36, 6.29], [6.99, 10.29, 5.56], [10.69, 9.28, 5.06]], "O": [[7.26, 4.0, 8.01], [0.92, 4.9, 6.83], [9.82, 3.22, 4.72], [10.55, 6.84, 0.87], [5.45, 10.51, 10.32], [6.05, 8.35, 0.9], [6.76, 3.32, 1.87], [2.53, 1.42, 4.66], [4.35, 3.24, 3.56], [10.32, 0.54, 5.36], [0.25, 1.45, 2.83], [8.68, 1.14, 2.96], [4.04, 8.13, 5.31], [4.91, 0.82, 1.72], [7.62, 0.35, 0.69], [0.36, 6.1, 3.19], [2.98, 6.43, 10.44], [6.1, 9.27, 7.18], [9.02, 5.33, 6.03], [5.88, 6.84, 3.61], [2.51, 1.73, 1.58], [8.62, 8.95, 0.96], [3.31, 5.76, 4.03], [3.04, 10.05, 8.69], [4.45, 9.18, 2.91], [2.83, 6.82, 7.78], [2.19, 10.1, 3.36], [1.68, 1.35, 7.76], [1.59, 9.68, 6.0], [7.8, 5.38, 0.08], [2.37, 8.05, 1.54], [1.03, 8.44, 9.34], [0.61, 2.22, 10.12], [7.16, 6.96, 7.96], [4.06, 10.87, 6.13], [5.01, 4.95, 8.76], [3.79, 1.56, 10.2], [9.31, 2.83, 0.51], [10.84, 7.37, 5.91], [0.72, 4.27, 0.69], [9.91, 2.29, 7.37], [8.88, 7.26, 2.98], [10.08, 10.46, 7.75], [6.08, 0.7, 4.33], [10.04, 9.64, 3.09], [6.38, 3.5, 5.65], [7.27, 9.3, 3.19], [1.77, 3.74, 3.64], [2.43, 4.13, 9.16], [8.61, 9.02, 5.59], [5.14, 5.73, 6.28], [9.22, 4.8, 2.34], [8.01, 0.95, 6.5], [9.72, 7.05, 8.66], [10.17, 4.32, 9.34], [10.69, 10.39, 10.69], [4.93, 8.02, 9.04], [3.2, 10.16, 0.7], [3.21, 4.68, 1.62], [7.51, 9.0, 9.53], [4.47, 2.77, 7.15]], "Si": [[6.43, 8.31, 8.48], [3.28, 4.36, 3.22], [9.93, 6.24, 2.28], [4.37, 0.42, 0.3], [3.03, 9.36, 2.18], [9.58, 0.78, 6.88], [10.62, 3.47, 10.65], [8.75, 8.83, 2.59]]}}, "density": {"method": "The volume that VASP's r²SCAN+rVV10 gave after the learned potential's quench.", "known_error": "It was 4% from the measured density (root mean square) in 45 oxide glasses and dense films.", "g_per_cm3": 5.0}, "thermal_conductivity": {"method": "Calculated by the harmonic theory of Allen and Feldman, in r²SCAN+rVV10 without spin, by our plane-wave PAW DFT code. That relaxed the cell's atoms again at its volume, to 0.003 eV/Å, and found its force constants by perturbation theory, at 500 eV and Γ. They were interpolated to 4×4×4 wavevectors, with the long-ranged forces of the Born charges. A mode's diffusivity sums its couplings to the others by the heat flux, and we gave that sum's delta function a Gaussian's standard deviation of 1.2 meV, which is four spacings of the lower half of the modes. The modes have Bose–Einstein statistics, and the structure is frozen at every temperature. Anharmonicity, the long free paths of sound waves, any electrons' heat and a film's interfaces are left out.", "known_error": "It usually reads low, and it failed its check on films. For about 55 bulk oxide glasses at room temperature, it gave a median 0.8 of the measured value, and 0.65 to 1.1 for eight in ten. About a quarter of those were measured as diffusivities, which we multiplied by our own heat capacities. For 19 oxide and nitride films the median was 0.8 too, but that range was 0.5 to 1.6, and it predicted the changes between one laboratory's films no better than assuming none. In–Zn and In–Ga–Zn oxides read 0.45 to 0.75, and no oxide of Hf or Zr could be checked. Other temperatures are nearly unchecked, and the cold values can be much lower still, as Si₃N₄'s was at 100 K.", "cautions": ["Some of these results are doubtful; see the notes after them."], "at_300_k_w_per_m_k": 0.617, "along_x_y_and_z_at_300_k_w_per_m_k": [0.562, 0.679, 0.609], "by_temperature_w_per_m_k": {"100 K": 0.384, "150 K": 0.482, "200 K": 0.545, "250 K": 0.587, "300 K": 0.617, "400 K": 0.654, "500 K": 0.676, "600 K": 0.69}, "notes_on_the_results": {"cautions": ["In this cell, some interpolated modes away from Γ are imaginary, and are left out."]}}, "dielectric_response": {"method": "Perturbation theory in r²SCAN+rVV10 by our DFT code, on a shifted 2×2×2 mesh, with the ions' part from the harmonic modes at Γ. One soft mode can dominate that part in a cell.", "known_error": "These weren't themselves checked against measurements. In 356 oxide cells both constants were a median 2% above those of a method in VASP, whose static constant erred by about 25% against measured oxides. That one was 1.6 to 1.8 times too high for five of nine films with much La or Zr, and only 0.4 to 0.6 of the four highest measured constants, those of Nb₂O₅, SrTa₂O₆, LaLuO₃ and a bismuth borate.", "electronic_dielectric_constant": 3.38, "static_dielectric_constant": 11.2, "mean_born_charges_e": {"Ge": 3.41, "In": 3.23, "O": -1.88, "Si": 3.21}}, "run_times": ["r²SCAN+rVV10 relaxation, perturbation theory with a field and Allen–Feldman sums in our DFT code (96 atoms): 506 s on 16 vCPUs (AMD EPYC)."]}